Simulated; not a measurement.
{"formula": "ZrW2O8", "space_group": "P2_13", "property": "an insulator's gap by GW with its levels iterated, and r²SCAN's screening held", "method": {"name": "evGW₀, starting from the crystal as relaxed in r²SCAN", "program": "VASP 6.6.1; our DFT code", "as_run": ["evGW₀, by VASP on top of our DFT code's G₀W₀, on the structure that r²SCAN relaxed in our DFT code, without spin–orbit coupling or phonons. The levels in G are iterated, while the orbitals and the screening stay r²SCAN's."], "by_quantity": ["band gap, least direct gap: evGW₀"], "in_general": "The quasiparticle levels are put back into the Green's function until they reproduce themselves, while the orbitals and the screening stay r²SCAN's. That suits s and p semiconductors, and fails where r²SCAN's bands are poor. Spin–orbit coupling and phonons are left out. On nine simple solids it missed measured gaps, with phonons' effect removed, by 0.1 eV on average and 0.4 at worst. Our DFT code calculates the first step and VASP the further cycles. Our own scripts extrapolate the first step in plane waves and k-points, add the cycles' change, and interpolate onto denser bands."}, "notes": ["evGW₀, by VASP on top of our DFT code's G₀W₀, on the structure that r²SCAN relaxed in our DFT code, without spin–orbit coupling or phonons. The levels in G are iterated, while the orbitals and the screening stay r²SCAN's."], "structure": {"cell": {"a": 9.21}, "sites": [["Zr", "4a", 0.2516, 0.2516, 0.2516], ["W", "4a", 0.5914, 0.5914, 0.5914], ["W", "4a", 0.8497, 0.8497, 0.8497], ["O", "4a", 0.484, 0.484, 0.484], ["O", "4a", 0.7409, 0.7409, 0.7409], ["O", "12b", 0.036, 0.8064, 0.8166], ["O", "12b", 0.0442, 0.3036, 0.188]], "relaxed_in": "r²SCAN", "starting_structure": "a measured one from the Crystallography Open Database"}, "values": {"band_gap_by_evGW₀_in_eV": 6.35, "least_direct_gap_by_evGW₀_in_eV": 6.44}, "notes_on_the_results": {"notes": ["Band gap by evGW₀: 6.35 eV, indirect, from R to X. The least direct gap is 6.44 eV, at X.", "Between the two edge states r²SCAN gives a gap of 4.17 eV, one step of GW from it gives 5.99 and evGW₀ gives 6.35.", "One step keeps only the share Z of the correction, 0.75 at the top and 0.80 at the bottom, and iterating the levels restores part of the rest.", "Convergence: the first step is our DFT code's, extrapolated in its k-mesh and basis, with a remainder that is fitted to higher cutoffs in small cells. What the cycles add to it is VASP's, on 2 k-points with the screening cut off at 100 eV. The numerical error is about ±0.11 eV, its largest part from the first step's extrapolations.", "Spin–orbit coupling narrows r²SCAN's gap by 0.04 eV, which isn't included."], "on_the_method": {"caveats": ["The numerical error is about ±0.11 eV, its largest part from the first step's extrapolations."], "uncertainty_of_the_calculation": {"band gap": "0.11 eV"}}}, "run_times": {"this_calculation": ["Our DFT code, G₀W₀@r²SCAN quasiparticle energies with their ground state, 3 runs (44 atoms): from 24 s (1 k-point, 2,140 bands, 105 eV screening cutoff) to 1.9 min (2×2×2 k-mesh, 1,950 bands, 100 eV screening cutoff) on 16 vCPUs (AMD EPYC), summing to 3.2 min.", "Our DFT code, G₀W₀@r²SCAN quasiparticle energies with their ground state (44 atoms, 1 k-point, 1,950 bands, 100 eV screening cutoff): 51 s on 4 vCPUs (AMD EPYC).", "Our DFT code, G₀W₀@r²SCAN quasiparticle energies with their ground state, 2 runs (44 atoms, 1 k-point): 56 s (3,991 bands, 165 eV screening cutoff) and 6.4 min (7,668 bands, 260 eV screening cutoff) on 60 vCPUs.", "Our DFT code, r²SCAN+SOC single point with band energies (44 atoms, 3×3×3 k-mesh, with a search for the band edges over many further k-points): 52 s on 16 vCPUs (AMD EPYC).", "Our DFT code, r²SCAN single point with band energies (44 atoms, 3×3×3 k-mesh, bands at 3 k-points): 9 s on 16 vCPUs (AMD EPYC)."]}}